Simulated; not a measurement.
{"formula": "RbIn3Br6", "space_group": "P2_1/c", "property": "electric field gradients and quadrupole couplings", "method": {"name": "r²SCAN+rVV10", "program": "dft", "known_error": "In our tests on 74 crystals, 83 quadrupole couplings of various elements lay typically 10% from the measured ones, and within 25% four times in five, though small ones can be far off."}, "notes": ["The gradients are for atoms at rest. Vzz is the tensor's principal value of largest size. A coupling is the size of eQVzz/h, for the isotope's tabulated quadrupole moment Q (Stone, IAEA, INDC(NDS)-0833, 2021). A site's number counts its element's sites in the structure's order.", "Spin–orbit coupling is left out, which can move the gradients at and beside In. In our tests it moved some heavy elements' by next to nothing, and Bi's in Bi₂Se₃ by over half.", "The remaining notes are on the crystal's structure and ground state.", "The gap of a halide in r²SCAN+rVV10 is typically 25 to 35% too narrow, by our tests."], "caution": "Some of these results are doubtful; see the notes after them.", "values": {"sites": {"Rb": {"Vzz_1e21_V_per_m2": -2.92, "asymmetry": 0.97, "isotope": "87Rb", "quadrupole_coupling_size_MHz": 9.42, "highest_NQR_line_MHz": 5.39}, "In1": {"Vzz_1e21_V_per_m2": 2.2, "asymmetry": 0.59, "isotope": "115In", "quadrupole_coupling_size_MHz": 41.1, "highest_NQR_line_MHz": 6.65}, "In2": {"Vzz_1e21_V_per_m2": 1.39, "asymmetry": 0.37, "isotope": "115In", "quadrupole_coupling_size_MHz": 25.9, "highest_NQR_line_MHz": 4.27}, "Br1": {"Vzz_1e21_V_per_m2": 18.1, "asymmetry": 0.47, "Vzz_axis": "towards a neighbouring In", "isotope": "79Br", "quadrupole_coupling_size_MHz": 135, "highest_NQR_line_MHz": 70.1}, "Br2": {"Vzz_1e21_V_per_m2": 26.2, "asymmetry": 0.31, "Vzz_axis": "towards a neighbouring In", "isotope": "79Br", "quadrupole_coupling_size_MHz": 196, "highest_NQR_line_MHz": 99.4}, "Br3": {"Vzz_1e21_V_per_m2": 19.9, "asymmetry": 0.68, "Vzz_axis": "towards a neighbouring In", "isotope": "79Br", "quadrupole_coupling_size_MHz": 149, "highest_NQR_line_MHz": 80.0}}}, "structure": {"cell": {"a": 7.177, "b": 8.88, "c": 12.249, "beta": 119.17}, "sites": [["Rb", "2a", 0, 0, 0], ["In", "2d", 0.5, 0, 0.5], ["In", "4e", 0.1926, 0.0771, 0.7353], ["Br", "4e", 0.1507, 0.1515, 0.4704], ["Br", "4e", 0.2674, 0.7504, 0.9035], ["Br", "4e", 0.4259, 0.0918, 0.2734]], "relaxed_in": "r²SCAN+rVV10", "starting_structure": "a calculated one from the Alexandria database"}, "ground_state": {"method": "r²SCAN+rVV10", "program": "dft", "energy_above_hull_meV_per_atom": 40, "magnetic_order": "none"}, "notes_on_the_results": {"notes": ["By Löwdin's projections, Br1's p orbital along the axis of Vzz holds 1.69 electrons, and the two across it 1.85 each on average; Br2's p orbital along the axis of Vzz holds 1.65 electrons, and the two across it 1.89 each on average; Br3's p orbital along the axis of Vzz holds 1.67 electrons, and the two across it 1.86 each on average. These counts move charge from anions to cations, so they compare only between sites with like neighbours, and to about 0.03 electron. In our tests such counts followed large changes of a gradient, but not always those of about 10%.", "Where the asymmetry is near 1, Vzz's sign and axis say little."]}, "run_times": {"this_property": ["r²SCAN+rVV10 single point with electric field gradients (20 atoms, 72 k-points): 24 s on 16 vCPUs (Intel Xeon).", "r²SCAN+rVV10 single point (20 atoms, 72 k-points): 31 s on 16 vCPUs (Intel Xeon).", "Together these used 15 vCPU-minutes."]}}